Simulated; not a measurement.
{"formula": "Zn3Sn", "space_group": "P-1", "property": "relaxed structure and formation energy", "method": {"name": "r²SCAN", "program": "dft", "known_error": "On alloys and other crystals with few anions or none in our tests, it missed measured formation enthalpies by 0.05 eV per atom and volumes by 1.5% on average. Its competing phases and elements may have used any of our builds. Put on one zero, their energies agreed within 0.13 meV per atom in nine of ten, but about one magnetic run in fifty ended in another state."}, "notes": ["The values with spin–orbit coupling rest on a further run, with no atom moved. All the others leave it out.", "The hull is built from a list of measured and predicted phases of these elements, in the same method. Most of those were relaxed by a learned potential and then loosely by DFT, which in a few left the potential's cell as it was.", "The states at the Fermi level are averaged over about 0.1 eV.", "A label such as Zn1 counts that element's sites, in the structure's order.", "The formation energy is relative to hcp Zn and grey Sn.", "r²SCAN puts grey tin, the reference for Sn, about 0.1 eV per atom too far below white tin, the metal (against the real difference in Mehl et al., arXiv:2010.07168). So a metal's formation energy can be about 0.1 eV too high for each Sn atom, as our fit to measured intermetallics also finds, with a wide scatter. That changes its energy above the hull only where elemental Sn is a competing phase."], "caution": "Some of these results are doubtful; see the notes after them.", "values": {"formation_energy_eV_per_atom": 0.078, "energy_above_hull_meV_per_atom": 78, "cohesive_energy_eV_per_atom": 1.84, "band_gap_eV": 0.0, "states_at_fermi_level_per_eV_per_atom": 0.25, "unenhanced_sommerfeld_coefficient_mJ_per_K2_per_mol_of_atoms": 0.58, "density_g_per_cm3": 6.78, "volume_Å3_per_atom": 19.29, "magnetic_order": "none", "formation_energy_with_spin_orbit_eV_per_atom": 0.08, "band_gap_with_spin_orbit_eV": 0.0, "states_at_fermi_level_with_spin_orbit_per_eV_per_atom": 0.25, "dimensions_of_bonding": 3, "is_polar": false, "nearest_neighbours_Å": {"Zn–Zn": 2.53, "Zn–Sn": 2.78}, "neighbours": {"Zn1": "6 Zn at 2.53 to 2.71 Å and 2 Sn at 2.81 and 2.89 Å", "Zn2": "7 Zn at 2.58 to 2.81 Å and 2 Sn at 2.82 and 2.92 Å", "Zn3": "5 Zn at 2.53 to 2.81 Å and 3 Sn (1 at 2.78, 1 at 2.82 and 1 at 2.83 Å)", "Sn": "7 Zn at 2.78 to 2.92 Å and 1 Sn at 3.34 Å"}, "lowest_mixture_of_other_formulas": [{"formula": "Zn", "share_of_atoms": 0.75}, {"formula": "Sn", "share_of_atoms": 0.25}], "energy_above_that_mixture_meV_per_atom": 78}, "structure": {"cell": {"a": 4.467, "b": 5.061, "c": 7.079, "alpha": 92.93, "beta": 104.86, "gamma": 91.79}, "sites": [["Zn", "2i", 0.1333, 0.1424, 0.1653], ["Zn", "2i", 0.3728, 0.1426, 0.8582], ["Zn", "2i", 0.3333, 0.6316, 0.7665], ["Sn", "2i", 0.2224, 0.6675, 0.3566]], "relaxed_in": "r²SCAN", "before_relaxation": {"source": "a calculated one from the Alexandria database", "space_group": "P-1", "cell": {"a": 4.611, "b": 5.206, "c": 6.698, "alpha": 98.22, "beta": 104.35, "gamma": 90.58}, "sites": [["Zn", "2i", 0.1413, 0.1717, 0.1725], ["Zn", "2i", 0.3514, 0.086, 0.8173], ["Zn", "2i", 0.3507, 0.5812, 0.8199], ["Sn", "2i", 0.2234, 0.7095, 0.3846]]}}, "notes_on_the_results": {"notes": ["DFT reaches this structure both by itself and after a learned potential has taken the relaxation's first steps. No distortion of lower symmetry was looked for, except any that an order of spins or orbitals brings, so the crystal may be unstable against one.", "The crystal's relaxation moved far from the starting structure.", "No lower state came from starting with parallel spins.", "Its electrons could fill whole bands, but these overlap the next by at least 1.64 eV."]}, "run_times": {"relaxation_and_ground_state": ["The learned potential PET-MAD, first guess at the structure, which DFT may not use (8 atoms): 18 s on 4 vCPUs (Intel Xeon).", "r²SCAN single point, 3 runs (8 atoms): from 13 s (224 k-points, light settings) to 17 s (72 k-points, spin-polarised) on 4 vCPUs (AMD EPYC), summing to 46 s.", "r²SCAN single point, 3 runs (8 atoms): from 10 s (224 k-points, spin-polarised, light settings) to 13 s (600 k-points) on 16 vCPUs (AMD EPYC), summing to 33 s.", "r²SCAN relaxation, 4 runs (8 atoms): from 6 s (96 k-points, 2 steps) to 18 s (600 k-points, 6 steps) on 16 vCPUs (AMD EPYC), summing to 53 s.", "r²SCAN single point with band energies (8 atoms, 320 k-points, bands at 724 k-points): 17 s on 16 vCPUs (AMD EPYC).", "r²SCAN single point with density of states (8 atoms, 140 k-points, 1,120-point k-mesh for the density of states): 12 s on 16 vCPUs (AMD EPYC).", "r²SCAN+SOC single point with density of states (8 atoms, 140 k-points, 1,120-point k-mesh for the density of states): 57 s on 16 vCPUs (AMD EPYC).", "Together these used 50 vCPU-minutes."]}}